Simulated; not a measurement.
{"formula": "BaAgMnSe3", "space_group": "P2_1/m", "property": "Bader charges", "method": {"name": "r²SCAN, with Bader's analysis of the density", "program": "our DFT code", "known_error": "In our tests on over 100 crystals, our DFT code's and VASP's mean charges of an element differed by 0.01 e in the median, and by about 0.3 e at most, in perchlorates, where our DFT code's match a calculation with all the electrons."}, "notes": ["Sites are numbered by element in the order of the structure's list, and are given only where an element's atoms differ by 0.05 e or more.", "A Bader charge is not an oxidation state: in a salt it's usually smaller, and in an alloy it also counts how the atoms share the space.", "Our own script averages the atoms' charges, and gives any maximum of the density on a bond between two like atoms of a non-metal or metalloid to those atoms.", "Electrons between the atoms, as in an electride, count as an atom's unless the density has a maximum there.", "The remaining notes are on the crystal's structure and ground state.", "Without a U, r²SCAN can turn an insulating sulfide or selenide with moments into a metal, as r²SCAN did GaV₄S₈ in our tests, though most such metals had no gap in HSE06 either.", "r²SCAN can give a metal moments that are too large, or that the real one lacks, and can choose the wrong order."], "structure": {"cell": {"a": 8.06, "b": 4.183, "c": 9.393, "beta": 109.32}, "sites": [["Ag", "2e", 0.0879, 0.25, 0.0955], ["Ba", "2e", 0.2269, 0.25, 0.7607], ["Mn", "2e", 0.6792, 0.25, 0.6516], ["Se", "2e", 0.1094, 0.25, 0.3788], ["Se", "2e", 0.5452, 0.25, 0.3701], ["Se", "2e", 0.7186, 0.25, 0.9397]], "relaxed_in": "r²SCAN", "starting_structure": "a calculated one from the Open Quantum Materials Database"}, "values": {"mean_charges_e": {"Ag": 0.2, "Ba": 1.44, "Mn": 1.2, "Se": -0.95}, "charges_of_unlike_sites_e": {"Se1": -1.02, "Se2": -0.92, "Se3": -0.9}, "mean_basin_volumes_Å3": {"Ag": 18.9, "Ba": 26.9, "Mn": 12.2, "Se": 30.5}}, "ground_state": {"method": "r²SCAN", "program": "our DFT code", "energy_above_hull_meV_per_atom": 75, "magnetic_order": "ferromagnetic"}, "run_times": {"this_property": ["Our DFT code, r²SCAN single point with Bader charges (12 atoms, 336 k-points, spin-polarised): 96 s on 16 vCPUs (AMD EPYC)."]}}